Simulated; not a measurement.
{"material": "amorphous SiO₂/largely crystalline HfO₂ with an oxide layer of 75% Ge and 25% Sc", "family": "dipole layers between amorphous silica and largely crystalline hafnia", "design": {"dopant": "Ge", "codopant": "Sc", "share": 25}, "added_cations_1e14_per_cm2": {"Ge": 5.44, "Sc": 1.81}, "method": "Learned potentials made this structure. NEP89 quenched the two films, and PET-MAD relaxed them, and then, with every mass set to 25 u, melted the middle of the stack at 5000 K, held it at 3200 K for 4.5 ps, cooled it to 1400 K in 9 ps and then to 100 K, and relaxed it. r²SCAN at 500 eV (PAW, Γ point, dipole correction) then relaxed it for up to 12 steps, towards 0.12 eV/Å. Atoms tagged 0 stayed where the potentials put them, and those tagged 2 moved as one body. The undoped stacks' and crystalline oxides' values were calculated beforehand in the DFT code, with the same PAW files. A threshold shift is the vacuum step of a blank, which is the same stack with a layer of HfO₂, less this stack's.", "check_against_measurements": "This method missed its check: for six elements, differences between mean shifts were 0.32 V off, where 0.25 was allowed and predicting no change gives 0.44. That supports a large change's direction, and not its size. The other quantities are unchecked. No measured shift was compared for Ge. Measured with Sc alone, in other stacks: −0.05 V for a whole film of its oxide, with fixed charge taken out (Adachi et al., ECS Transactions 11(4), 157, 2007).", "limits": "There is no silicon channel, gate metal or fixed charge, and the layer was put at the interface by hand. The potentials have no explicit long-range electrostatics. PET-MAD's energies favour large dipoles more than r²SCAN's do, so it probably exaggerates differences between layers. The slab's free faces can set its gap. The melt's height is fixed by an assumed volume for each oxide, which the added thickness mostly repeats.", "note": "This is one small glass. Its step scatters from glass to glass by 0.6 to 1.2 V, depending on the layer, so only the mean of many is a prediction. A state's shares are as the DFT code divides it among the atoms, and another division would give other shares.", "zero_of_the_shifts": "The blank only adds HfO₂ to HfO₂, which should shift nothing, yet its vacuum step lies 0.26 ± 0.05 V from that of the stack with no layer, for an unknown cause. So the zero of these shifts is unsure by about that much, and those from the blank were mostly more negative than the measured ones. This layer's mean shift is negative from the blank and positive from the stack with no layer, so the calculation doesn't show which way it moves a threshold.", "threshold_shift_of_all_cells_V": {"mean": -0.176, "standard_error": 0.079, "cells": 125, "mean_from_the_stack_with_no_layer": 0.093}, "r2SCAN": {"vacuum_step_hafnia_less_silica_eV": -1.423, "slab_gap_eV": 4.255, "highest_filled_state_shares": {"Si": 0.0, "O": 0.95, "Hf": 0.05, "Ge": 0.0, "Sc": 0.0}, "lowest_empty_state_shares": {"Si": 0.04, "O": 0.56, "Hf": 0.05, "Ge": 0.23, "Sc": 0.12}, "threshold_shift_V": -0.271, "largest_force_left_eV_per_angstrom": 0.41, "dopants": {"Ge": {"effective_coordination_number": 4.05, "oxygen_bond_angstrom": 1.769, "share_of_its_oxygens_on_Si": 0.4, "share_of_its_oxygens_on_Hf": 0.35}, "Sc": {"effective_coordination_number": 4.49, "oxygen_bond_angstrom": 2.028, "share_of_its_oxygens_on_Si": 0.5, "share_of_its_oxygens_on_Hf": 0.38}}, "Si_O_Si_bridges": 40, "oxygens_on_one_Si": 17, "O_O_bonds": 0}, "structure_from_the_learned_potentials": {"cell_angstrom": [10.5, 10.5, 29.0], "elements": "Si O O O O O Si O O O O O Si Si O Si O O O Si O O O Si O Si Si Si O O Si Si O Si Si Si O O O Si Si O Si O O Si O O O O O Si O Si O O O O Si O Si O Si O O O O O O O O O O O O O O O Hf Hf O O O O O Hf Hf Hf Hf O O O O O O O Hf O Hf Hf O Hf O Hf Hf O O O O O Hf O O O O O O Hf O O O Hf O O Hf Hf O Hf O O Hf O Hf Hf O Hf O O O O O O Hf Hf O O Ge O O Ge O O Sc Ge O O O O Sc O Ge Ge Ge O O O O", "tags": "11011111001111111000010010000111011000100000100000101010101000101110011111122212122121211121221121222221222111211212211212111112221221221112221111111111111111111111111", "positions_angstrom": [[9.85, 2.525, 11.756], [1.833, 7.336, 18.382], [5.498, 1.942, 7.779], [7.346, 9.567, 11.956], [8.305, 3.046, 11.634], [3.632, 7.539, 10.195], [2.472, 6.654, 9.462], [9.236, 3.675, 18.164], [8.62, 5.064, 6.68], [3.021, 6.167, 7.986], [4.756, 9.642, 11.501], [7.343, 5.26, 10.919], [4.998, 8.251, 10.666], [7.095, 4.061, 11.947], [6.317, 10.22, 17.636], [0.879, 5.122, 11.56], [8.543, 7.522, 11.225], [2.45, 4.68, 5.777], [6.457, 4.384, 8.008], [3.416, 8.642, 6.241], [3.221, 0.674, 7.419], [8.523, 6.161, 8.905], [1.993, 8.897, 7.037], [6.089, 3.212, 6.957], [1.021, 6.086, 12.838], [8.752, 9.887, 7.302], [2.376, 6.126, 6.471], [6.188, 8.374, 7.792], [5.011, 3.895, 5.954], [3.668, 1.801, 9.894], [2.366, 8.929, 18.741], [6.071, 0.008, 12.02], [9.232, 0.253, 6.002], [8.634, 6.113, 10.479], [0.937, 7.0, 14.147], [0.744, 7.982, 7.563], [3.233, 3.182, 7.772], [9.786, 8.64, 7.474], [1.147, 7.554, 9.104], [7.53, 5.58, 7.796], [8.826, 3.444, 6.581], [0.48, 1.343, 7.62], [0.002, 1.269, 6.06], [3.533, 9.895, 5.21], [2.097, 5.448, 10.505], [3.462, 3.5, 6.173], [7.404, 2.807, 6.11], [4.726, 8.61, 7.174], [8.807, 0.345, 8.621], [3.287, 2.171, 5.266], [5.368, 8.448, 15.881], [3.953, 1.818, 8.321], [8.407, 2.087, 16.055], [2.821, 0.724, 5.813], [0.133, 6.229, 15.374], [9.991, 2.781, 5.653], [6.914, 4.491, 13.464], [9.069, 2.975, 8.123], [7.352, 7.966, 12.214], [6.768, 6.92, 7.374], [9.789, 1.638, 8.68], [0.836, 6.633, 6.633], [9.467, 6.611, 16.388], [7.237, 9.408, 7.128], [3.679, 1.795, 12.675], [10.145, 1.824, 10.281], [0.606, 3.57, 11.943], [3.229, 7.18, 5.56], [1.272, 0.677, 5.299], [10.036, 5.461, 10.772], [9.749, 6.567, 17.977], [5.98, 8.529, 9.391], [4.365, 6.556, 17.991], [9.082, 5.412, 20.138], [9.096, 1.924, 20.058], [10.154, 5.379, 23.74], [2.097, 5.385, 23.78], [7.665, 3.636, 21.972], [2.532, 1.965, 18.264], [0.949, 0.129, 23.36], [1.417, 3.74, 18.249], [10.192, 3.628, 21.783], [2.098, 8.878, 23.78], [1.102, 8.894, 20.006], [4.899, 5.391, 23.722], [10.48, 0.163, 19.664], [3.53, 8.883, 22.245], [0.025, 3.635, 19.713], [2.672, 5.309, 18.559], [3.677, 8.953, 19.842], [4.9, 1.89, 23.723], [1.661, 10.429, 18.335], [10.191, 7.13, 21.784], [4.94, 7.135, 21.763], [1.098, 1.857, 19.804], [4.721, 2.988, 15.025], [8.782, 5.386, 22.268], [2.793, 5.236, 16.435], [8.782, 1.886, 22.267], [0.95, 7.131, 23.362], [7.667, 7.138, 21.972], [6.19, 0.139, 23.355], [4.899, 8.888, 23.719], [0.141, 7.088, 19.759], [0.951, 3.63, 23.362], [2.411, 0.131, 21.962], [4.939, 3.634, 21.767], [3.994, 0.199, 15.248], [6.407, 5.33, 19.893], [1.17, 5.407, 20.047], [6.192, 3.637, 23.355], [6.716, 3.656, 18.044], [6.296, 8.955, 19.894], [7.339, 5.388, 23.784], [6.458, 1.73, 19.574], [2.414, 3.634, 21.965], [10.154, 8.887, 23.739], [7.744, 8.997, 18.489], [2.917, 4.39, 13.89], [2.101, 1.88, 23.78], [9.021, 0.136, 18.196], [6.192, 7.138, 23.352], [3.893, 5.424, 20.185], [3.351, 8.888, 17.265], [5.348, 7.029, 19.646], [3.708, 7.121, 16.096], [8.931, 8.194, 16.199], [3.531, 1.883, 22.248], [7.342, 1.89, 23.79], [7.664, 0.14, 21.973], [5.326, 3.527, 19.631], [7.339, 8.89, 23.786], [3.53, 5.386, 22.247], [5.159, 0.223, 19.622], [2.411, 7.133, 21.96], [8.782, 8.889, 22.266], [9.062, 8.753, 20.032], [3.85, 1.834, 20.131], [4.172, 0.733, 17.898], [4.938, 0.136, 21.766], [10.159, 1.88, 23.736], [10.19, 0.127, 21.781], [7.894, 5.267, 18.44], [8.053, 2.053, 18.09], [2.343, 7.487, 14.718], [3.913, 3.6, 18.277], [9.61, 9.264, 14.894], [6.12, 1.243, 10.968], [2.299, 2.332, 16.232], [4.555, 1.426, 14.192], [7.591, 7.551, 13.73], [0.022, 0.177, 15.437], [6.767, 7.052, 15.379], [4.718, 9.968, 16.682], [7.004, 7.162, 18.179], [8.118, 5.725, 16.276], [5.986, 0.705, 13.489], [5.874, 7.373, 11.733], [4.915, 4.621, 13.675], [10.493, 8.282, 13.783], [9.204, 1.239, 14.78], [4.659, 2.162, 11.263], [2.927, 3.733, 15.484], [5.087, 6.064, 15.019], [9.82, 1.742, 13.192], [5.432, 3.719, 11.626], [8.254, 10.247, 14.411]]}, "structure_after_r2SCAN": {"cell_angstrom": [10.5, 10.5, 29.0], "elements": "Si O O O O O Si O O O O O Si Si O Si O O O Si O O O Si O Si Si Si O O Si Si O Si Si Si O O O Si Si O Si O O Si O O O O O Si O Si O O O O Si O Si O Si O O O O O O O O O O O O O O O Hf Hf O O O O O Hf Hf Hf Hf O O O O O O O Hf O Hf Hf O Hf O Hf Hf O O O O O Hf O O O O O O Hf O O O Hf O O Hf Hf O Hf O O Hf O Hf Hf O Hf O O O O O O Hf Hf O O Ge O O Ge O O Sc Ge O O O O Sc O Ge Ge Ge O O O O", "tags": "11011111001111111000010010000111011000100000100000101010101000101110011111122212122121211121221121222221222111211212211212111112221221221112221111111111111111111111111", "positions_angstrom": [[10.049, 2.285, 11.824], [2.129, 6.74, 18.153], [5.498, 1.942, 7.779], [7.662, 9.2, 11.8], [8.512, 2.809, 12.066], [3.728, 7.413, 10.243], [2.524, 6.614, 9.465], [9.523, 3.068, 18.013], [8.62, 5.064, 6.68], [3.021, 6.167, 7.986], [5.031, 9.312, 11.695], [7.609, 4.774, 10.784], [5.155, 8.029, 10.684], [7.29, 3.838, 12.03], [6.65, 9.601, 17.4], [1.021, 4.844, 11.373], [8.872, 6.996, 11.383], [2.45, 4.68, 5.777], [6.457, 4.384, 8.008], [3.416, 8.642, 6.241], [3.221, 0.674, 7.419], [8.484, 6.186, 8.924], [1.993, 8.897, 7.037], [6.089, 3.212, 6.957], [1.098, 5.831, 12.621], [8.752, 9.887, 7.302], [2.376, 6.126, 6.471], [6.188, 8.374, 7.792], [5.011, 3.895, 5.954], [3.794, 1.733, 9.906], [2.662, 8.321, 18.587], [6.42, -0.32, 11.94], [9.232, 0.253, 6.002], [8.832, 5.745, 10.396], [1.07, 6.612, 14.014], [0.744, 7.982, 7.563], [3.233, 3.182, 7.772], [9.786, 8.64, 7.474], [1.197, 7.53, 9.113], [7.53, 5.58, 7.796], [8.826, 3.444, 6.581], [0.48, 1.343, 7.62], [0.002, 1.269, 6.06], [3.533, 9.895, 5.21], [2.254, 5.29, 10.397], [3.462, 3.5, 6.173], [7.404, 2.807, 6.11], [4.726, 8.61, 7.174], [8.807, 0.345, 8.621], [3.287, 2.171, 5.266], [5.592, 7.716, 15.744], [3.953, 1.818, 8.321], [8.654, 1.64, 15.917], [2.821, 0.724, 5.813], [0.247, 5.75, 15.155], [9.991, 2.781, 5.653], [6.93, 4.565, 13.404], [9.069, 2.975, 8.123], [7.6, 7.613, 12.143], [6.768, 6.92, 7.374], [9.789, 1.638, 8.68], [0.836, 6.633, 6.633], [9.632, 6.111, 16.232], [7.237, 9.408, 7.128], [3.971, 1.354, 12.609], [10.152, 1.752, 10.273], [0.796, 3.338, 11.909], [3.229, 7.18, 5.56], [1.272, 0.677, 5.299], [10.242, 5.03, 10.418], [10.018, 5.927, 17.788], [6.007, 8.512, 9.384], [4.641, 5.928, 17.837], [9.394, 4.802, 19.969], [9.402, 1.311, 19.899], [10.48, 4.752, 23.565], [2.422, 4.758, 23.605], [7.991, 3.01, 21.797], [2.836, 1.322, 18.122], [1.274, -0.498, 23.185], [1.721, 3.087, 18.11], [10.517, 3.001, 21.608], [2.424, 8.251, 23.605], [1.42, 8.26, 19.847], [5.224, 4.764, 23.546], [10.775, -0.462, 19.496], [3.855, 8.256, 22.07], [0.319, 3.011, 19.546], [2.965, 4.673, 18.426], [3.983, 8.327, 19.671], [5.226, 1.263, 23.548], [1.944, 9.809, 18.177], [10.516, 6.504, 21.609], [5.265, 6.508, 21.588], [1.394, 1.223, 19.657], [4.899, 2.558, 14.896], [9.108, 4.759, 22.093], [2.929, 4.651, 16.321], [9.107, 1.259, 22.092], [1.275, 6.504, 23.187], [7.993, 6.511, 21.797], [6.516, -0.488, 23.18], [5.224, 8.261, 23.544], [0.425, 6.475, 19.568], [1.276, 3.003, 23.187], [2.736, -0.496, 21.787], [5.264, 3.007, 21.592], [4.469, -0.415, 15.013], [6.707, 4.695, 19.753], [1.467, 4.806, 19.868], [6.517, 3.01, 23.18], [6.994, 3.054, 17.878], [6.602, 8.38, 19.704], [7.664, 4.761, 23.609], [6.752, 1.11, 19.397], [2.739, 3.007, 21.79], [10.48, 8.26, 23.564], [8.054, 8.386, 18.287], [2.893, 3.792, 13.788], [2.426, 1.253, 23.604], [9.305, -0.443, 18.039], [6.517, 6.511, 23.177], [4.214, 4.774, 20.02], [3.636, 8.339, 17.112], [5.666, 6.421, 19.471], [3.817, 6.564, 16.018], [9.213, 7.739, 16.206], [3.856, 1.256, 22.073], [7.667, 1.263, 23.615], [7.989, -0.487, 21.798], [5.616, 2.919, 19.453], [7.664, 8.262, 23.61], [3.855, 4.758, 22.072], [5.465, -0.399, 19.439], [2.736, 6.506, 21.785], [9.107, 8.262, 22.091], [9.385, 8.133, 19.832], [4.148, 1.21, 19.949], [4.495, 0.111, 17.699], [5.264, -0.491, 21.591], [10.484, 1.253, 23.561], [10.515, -0.5, 21.606], [8.17, 4.656, 18.292], [8.334, 1.454, 17.948], [2.485, 7.015, 14.61], [4.206, 2.982, 18.089], [9.788, 8.836, 14.884], [6.331, 0.798, 10.748], [2.556, 1.683, 16.076], [4.88, 0.97, 14.107], [7.743, 7.262, 13.676], [0.256, -0.269, 15.39], [6.826, 6.164, 14.92], [5.072, 9.317, 16.488], [7.308, 6.54, 18.134], [8.282, 5.23, 16.096], [6.397, 0.559, 13.312], [6.156, 7.035, 11.526], [4.797, 4.114, 13.448], [10.645, 7.908, 13.719], [9.501, 0.812, 14.674], [4.934, 1.735, 11.198], [3.06, 3.155, 15.386], [4.977, 5.488, 14.776], [10.213, 1.332, 13.133], [5.72, 3.27, 11.673], [8.5, 9.856, 14.312]]}, "run_times": ["melt and quench of 2 cells with the learned potential PET-MAD, 64 runs (167 atoms): 2,068 to 11,118 s each on 4 vCPUs (AMD EPYC, Intel Xeon).", "r²SCAN relaxation, 128 runs (167 atoms): 99 to 1,210 s each on 16 vCPUs (AMD EPYC, Intel Xeon).", "HSE06 single point, 4 runs (167 atoms): 429 to 736 s each on 16 vCPUs (AMD EPYC)."]}